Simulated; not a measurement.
{"formula": "Ta2NiAl", "space_group": "P4mm", "property": "relaxed structure and formation energy", "method": {"name": "r²SCAN", "program": "dft", "known_error": "On alloys and other crystals with few anions or none in our tests, it missed measured formation enthalpies by 0.05 eV per atom and volumes by 1.5% on average. Its competing phases and elements may have used any of our builds. Put on one zero, their energies agreed within 0.13 meV per atom in nine of ten, but about one magnetic run in fifty ended in another state."}, "notes": ["A learned potential took the relaxation's first steps, and DFT finished it. No distortion of lower symmetry was looked for, except any that an order of spins or orbitals brings, so the crystal may be unstable against one.", "The values with spin–orbit coupling rest on a further run, with no atom moved. All the others leave it out.", "The hull is built from a list of measured and predicted phases of these elements, in the same method. Most of those were relaxed by a learned potential and then loosely by DFT, which in a few left the potential's cell as it was.", "In our tests the cohesive energies of 22 transition metals missed by 0.4 eV per atom on average, and a compound carries its elements' errors in proportion.", "The states at the Fermi level are averaged over about 0.1 eV.", "A label such as Ta1 counts that element's sites, in the structure's order.", "The formation energy is relative to bcc Ta, ferromagnetic fcc Ni and fcc Al.", "Our list of phases has no other structure of this formula, so none was compared."], "values": {"formation_energy_eV_per_atom": -0.297, "energy_above_hull_meV_per_atom": 96, "cohesive_energy_eV_per_atom": 6.34, "band_gap_eV": 0.0, "states_at_fermi_level_per_eV_per_atom": 0.56, "unenhanced_sommerfeld_coefficient_mJ_per_K2_per_mol_of_atoms": 1.33, "density_g_per_cm3": 12.31, "volume_Å3_per_atom": 15.09, "magnetic_order": "none", "formation_energy_with_spin_orbit_eV_per_atom": -0.298, "band_gap_with_spin_orbit_eV": 0.0, "states_at_fermi_level_with_spin_orbit_per_eV_per_atom": 0.58, "dimensions_of_bonding": 3, "is_polar": true, "nearest_neighbours_Å": {"Ni–Al": 2.45, "Ta–Ni": 2.69, "Ta–Ta": 2.82}, "neighbours": {"Ta1": "8 Ta (4 at 2.82 and 4 at 3.08 Å) and 4 Al at 2.85 Å", "Ta2": "4 Ni at 2.69 Å and 8 Ta (4 at 2.82 and 4 at 3.08 Å)", "Ni": "4 Al at 2.45 Å, 4 Ta at 2.69 Å and 4 Ni at 2.82 Å [distorted cuboctahedron]", "Al": "4 Ni at 2.45 Å, 4 Al at 2.82 Å and 4 Ta at 2.85 Å"}, "lowest_mixture_of_other_formulas": [{"formula": "Ta2Ni", "space_group": "I4/mcm", "share_of_atoms": 0.5, "formation_energy_eV_per_atom": -0.253, "structure_is_from": "the Materials Project"}, {"formula": "Ta2NiAl3", "space_group": "P6_3/mmc", "share_of_atoms": 0.5, "formation_energy_eV_per_atom": -0.532, "structure_is_from": "Alexandria"}], "energy_above_that_mixture_meV_per_atom": 96}, "structure": {"cell": {"a": 2.815, "c": 7.617}, "sites": [["Ta", "1a", 0, 0, 0], ["Ta", "1b", 0.5, 0.5, 0.3081], ["Ni", "1a", 0, 0, 0.5463], ["Al", "1b", 0.5, 0.5, 0.7331]], "relaxed_in": "r²SCAN", "before_relaxation": {"source": "a calculated one from the Alexandria database", "space_group": "P4mm", "cell": {"a": 2.842, "c": 7.631}, "sites": [["Ta", "1a", 0, 0, 0], ["Ta", "1b", 0.5, 0.5, 0.3062], ["Ni", "1a", 0, 0, 0.5453], ["Al", "1b", 0.5, 0.5, 0.7333]]}}, "notes_on_the_results": {"notes": ["No lower state came from starting with parallel or opposed spins."]}, "run_times": {"relaxation_and_ground_state": ["The learned potential PET-OMat, first guess at the structure, which DFT may not use (4 atoms): 8 s on 4 vCPUs (AMD EPYC).", "r²SCAN single point, 12 runs: from 6 s (4 atoms, 486 k-points, light settings) to 22 s (8 atoms, 400 k-points, spin-polarised, light settings) on 4 vCPUs (AMD EPYC), summing to 2.1 min.", "r²SCAN relaxation (4 atoms, 588 k-points, 5 steps): 12 s on 4 vCPUs (AMD EPYC).", "r²SCAN relaxation (4 atoms, 3,468 k-points, 5 steps): 9 s on 16 vCPUs (AMD EPYC).", "r²SCAN single point with band energies (4 atoms, 726 k-points, bands at 328 k-points): 14 s on 4 vCPUs (AMD EPYC).", "r²SCAN single point with density of states (4 atoms, 2,250 k-points): 16 s on 4 vCPUs (AMD EPYC).", "r²SCAN+SOC single point with density of states (4 atoms, 2,250 k-points): 18 s on 16 vCPUs (AMD EPYC).", "Together these used 19 vCPU-minutes."]}}